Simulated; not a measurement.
{"formula": "Ti3Zn4", "space_group": "R-3", "property": "plasma frequency and Fermi velocity", "method": {"name": "r²SCAN", "program": "The DFT code and BoltzTraP2 26.3.1", "known_error": "In our tests on 28 metals, its plasma frequencies missed the measured ones by 13% in the median and were mostly too high, most of all in the magnets Fe and FeSn, at 1.7 and 2.6 times the measured."}, "notes": ["BoltzTraP2 interpolated the bands from 586 irreducible k-points. The sums over the Fermi surface are at 300 K, without spin–orbit coupling. The plasma frequency is Drude's, unscreened. All electrons are taken to have one mean free path λ, which isn't calculated. Correlations that make electrons heavier are left out."], "values": {"plasma_frequency_eV": 2.18, "rms_fermi_velocity_1e5_m_per_s": 2.23, "resistivity_times_mean_free_path_1e-16_ohm_m2": 24.6, "lowest_plasma_frequency_eV": 2.03, "highest_plasma_frequency_eV": 2.45, "resistivity_times_mean_free_path_along_best_axis_1e-16_ohm_m2": 18.6, "resistivity_times_mean_free_path_along_worst_axis_1e-16_ohm_m2": 29.3}, "structure": {"cell": {"a": 11.618, "c": 5.41}, "sites": [["Ti", "18f", 0.0437, 0.2342, 0.1696], ["Zn", "3a", 0, 0, 0], ["Zn", "3b", 0, 0, 0.5], ["Zn", "18f", 0.0459, 0.2353, 0.6628]], "relaxed_in": "r²SCAN", "starting_structure": "a calculated one from the Alexandria database"}, "ground_state": {"method": "r²SCAN", "program": "dft", "energy_above_hull_meV_per_atom": 84, "magnetic_order": "none"}, "notes_on_the_results": {"notes": ["The plasma frequency is 2.03 eV in the ab plane and 2.45 along c, with a root mean square of 2.18. On their own k-mesh, these sums have 0.55 states per eV and atom at the Fermi level.", "The resistivity times λ is 29.3 × 10⁻¹⁶ Ω m² in the ab plane and 18.6 along c, with a harmonic mean of 24.6."]}, "run_times": {"this_property": ["r²SCAN single point with band energies, 5 runs (14 atoms, 250 k-points): from 7 s (bands at 78 k-points) to 38 s (bands at 320 k-points) on 16 vCPUs, summing to 85 s.", "BoltzTraP2, band interpolation and Boltzmann transport, 3 runs (14 atoms): from 5 s (9 bands, 78 irreducible k-points) to 5 s (9 bands, 586 irreducible k-points) on 4 vCPUs (AMD EPYC), summing to 15 s.", "Together these used 24 vCPU-minutes."]}}